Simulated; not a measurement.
{"formula": "Ag2InGaTe2Se2", "space_group": "C2", "property": "piezoelectric response", "method": {"name": "r²SCAN+rVV10, from the Berry phases and stresses of strained cells, the Born charges and the vibrations at Γ, at 0 K, with the response to a field in r²SCAN", "program": "dft", "known_error": "In our tests of r²SCAN on three crystals like wurtzite, d₃₃ was 2 to 20% from the measured one, and a soft crystal's coefficients, or those whose electrons' and atoms' parts largely cancel, can be much further off."}, "notes": ["The coefficients are the independent ones of one domain, in Voigt's notation, with x along a and y in the plane of a and b. e is for a held strain, and d for a free crystal.", "The values leave out spin–orbit coupling.", "The remaining notes are on the crystal's structure and ground state.", "r²SCAN+rVV10 puts Cu's and Ag's filled d levels too high, so such a compound's gap is typically 0.6 to 1.1 eV too narrow, and can close.", "With spin–orbit coupling a gap in r²SCAN+rVV10 is usually too narrow, so it needn't be nearer the real one than the gap without."], "caution": "Some of these results are doubtful; see the notes after them.", "values": {"largest_longitudinal_e_C_per_m2": 0.2, "largest_longitudinal_d_pC_per_N": 5.2, "largest_shear_d_pC_per_N": 12.5, "size_of_hydrostatic_d_pC_per_N": 0.3, "largest_longitudinal_g_mV_m_per_N": 49.1, "largest_thickness_coupling_k2_percent": 0.5, "largest_shear_thickness_coupling_k2_percent": 2.8, "largest_clamped_film_e31f_C_per_m2": 0.26, "largest_harvesting_figure_GPa": 0.6, "e_C_per_m2": {"e14": 0.04, "e16": -0.19, "e21": -0.07, "e22": 0.0, "e23": 0.03, "e25": 0.02, "e34": 0.24, "e36": 0.0}, "d_pC_per_N": {"d14": 2.1, "d16": -10.6, "d21": -1.5, "d22": 0.5, "d23": 0.8, "d25": 2.4, "d34": 12.4, "d36": 0.2}, "elastic_constants_GPa": {"C11": 77.8, "C12": 44.6, "C13": 32.2, "C22": 59.7, "C23": 45.1, "C33": 74.4, "C44": 19.2, "C55": 9.8, "C66": 17.7, "C15": 1.5, "C25": 1.3, "C35": 1.3, "C46": -0.1}}, "structure": {"cell": {"a": 8.83, "b": 11.851, "c": 6.151, "beta": 134.28}, "sites": [["Ag", "2a", 0, 0, 0], ["Ag", "2b", 0, 0.7795, 0.5], ["In", "2a", 0, 0.5123, 0], ["Ga", "2b", 0, 0.2735, 0.5], ["Te", "4c", 0.2356, 0.1477, 0.4864], ["Se", "4c", 0.225, 0.3864, 0.9617]], "relaxed_in": "r²SCAN+rVV10", "starting_structure": "a calculated one from the Materials Project"}, "ground_state": {"method": "r²SCAN+rVV10", "program": "dft", "energy_above_hull_meV_per_atom": 24, "magnetic_order": "none"}, "notes_on_the_results": {"notes": ["The longitudinal e is largest in size along (x, y, z) = (0.06, 0.57, 0.82), at +0.20 C/m². Of that, −0.69 comes from the electrons with the atoms held, and +0.89 from the atoms' shifts.", "A plate's most nearly longitudinal thickness vibration has a coupling k² of up to 0.5%, with the plate's normal along (x, y, z) = (0.06, 0.57, 0.82). Along it, the static permittivity with the cell held is 11.8, and the stiffness against stretching is 77 GPa. A shear thickness vibration's k² is up to 2.8%, with the normal along (x, y, z) = (0.06, 0.00, 1.00). Its motion is along (x, y, z) = (0.00, 1.00, 0.00), with an e of 0.24 C/m² in size and a stiffness at zero field of 19.2 GPa. The static permittivity along that normal is 11.8.", "In a film that its substrate holds in the plane, the transverse coefficient e₃₁,f, which is the charge on its faces for a stretch in the plane, is up to 0.26 C/m² in size, with the film's normal along (x, y, z) = (0.08, 0.64, 0.76). With that normal, e₃₁,f is −0.26 C/m² for a stretch along (x, y, z) = (0.15, 0.75, −0.65), against −0.15 for one across that. Of the −0.26, +0.61 comes from the electrons with the atoms held, and −0.87 from the atoms' shifts. The harvesting figure e₃₁,f²/ε is up to 0.6 GPa, with the normal along (x, y, z) = (0.08, 0.64, 0.76), where the film's relative permittivity is 11.8.", "In size, the largest longitudinal d is 5.2 pC/N, along (x, y, z) = (0.07, 0.59, 0.81). The largest voltage coefficient g of a plate with electrodes on its faces, which is d over the free crystal's permittivity, both along its normal, is 49.1 mV m/N, along (x, y, z) = (0.07, 0.59, 0.80). The largest shear coefficient of any cut is 12.5 pC/N in size, with the field along (x, y, z) = (0.74, 0.00, 0.67), and the shear in the plane normal to the field. The hydrostatic coefficient, which is the polarisation that an equal pressure on all sides gives, is 0.3 pC/N in size. For a field along the polar axis, in whichever sense gives the larger result, the least of the three principal strain coefficients is −1.3 pC/N.", "The electrons' and the atoms' parts largely cancel, so e and the figures that follow from it are rough.", "The lowest vibration at Γ, at 17 cm⁻¹, is too near zero to tell whether the crystal would distort."]}, "run_times": {"this_property": ["r²SCAN+rVV10 finite-difference Γ-point phonons with their ground state (8 atoms, 180 k-points): 11 s on one H100 GPU.", "r²SCAN DFPT permittivity and Born charges with their ground state (8 atoms, 180 k-points, further k-points of its own for the field's response): 3.7 min on 16 vCPUs (AMD EPYC).", "r²SCAN+rVV10 single point with Berry-phase polarisation, 9 runs (8 atoms, 8×8×8 k-mesh): 65 s to 2.0 min each on 16 vCPUs (AMD EPYC), summing to 14 min.", "Together these used 4.7 vCPU-hours and 11 s of an H100."]}}